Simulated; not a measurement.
{"formula": "HgOsBr6", "space_group": "C2/c", "property": "band gap", "method": {"name": "HSE06, without phonons or spin–orbit coupling", "program": "dft", "known_error": "In our one test on a magnet of a 4d or 5d metal HSE06's gap was about 2 eV wider than the measured one, and in 44 magnetic insulators of 3d metals it missed by 0.7 eV on average."}, "notes": ["Whether the gap is direct is judged in the zone of the magnetic cell, which is twice as large as the crystal's primitive cell and folds its bands.", "Spin–orbit coupling, which is left out, may change this gap.", "The remaining notes are on the crystal's structure and ground state.", "The magnetic orders were compared without spin–orbit coupling, which is strong on Os, and can change which is lowest.", "r²SCAN+rVV10 can choose the wrong magnetic order, or give one to a crystal that really has none."], "caution": "The crystal's structure or ground state is in some doubt; see the notes after the results.", "structure": {"cell": {"a": 8.104, "b": 10.446, "c": 11.683, "beta": 100.17}, "sites": [["Hg", "4e", 0, 0.223, 0.25], ["Os", "4c", 0.25, 0.25, 0], ["Br", "8f", 0.0289, 0.3291, 0.464], ["Br", "8f", 0.1136, 0.0672, 0.8972], ["Br", "8f", 0.2189, 0.3713, 0.8126]], "relaxed_in": "r²SCAN+rVV10", "starting_structure": "a calculated one from the Alexandria database"}, "values": {"band_gap_eV": 1.77, "gap_type": "indirect", "least_direct_gap_eV": 1.85, "band_gap_with_spin_orbit_eV": null}, "ground_state": {"method": "r²SCAN+rVV10", "program": "dft", "energy_above_hull_meV_per_atom": 26, "band_gap_eV": 0.95, "band_gap_with_spin_orbit_eV": 0.74, "magnetic_order": "antiferromagnetic"}, "notes_on_the_results": {"notes": ["HSE06 with spin–orbit coupling isn't set up here for magnets. The change that the coupling makes in r²SCAN+rVV10 would leave a gap of 1.56 eV, but what it does to this partly filled shell there needn't hold in HSE06.", "The remaining notes are on the crystal's structure and ground state.", "The ground state's band edges weren't searched for again with spin–orbit coupling, so its gap with that may be too wide.", "By the formula's charges, its Os has four 5d electrons, and in an octahedron spin–orbit coupling usually leaves such an ion with no moment (J = 0). So the real crystal may well have no moments on Os, and no order of them. In our tests K₂OsBr₆ and Ba₂YIrO₆ kept their moments even with the coupling, though both are really non-magnetic (Warzanowski et al., doi:10.1103/PhysRevB.108.125120, 2023; and Hammerath et al., arXiv:1707.06027, 2017)."]}, "run_times": {"this_property": ["HSE06 single point with band energies (32 atoms, 6 k-points, bands at 8 k-points, spin-polarised): 85 s on 32 vCPUs (Intel Xeon)."]}}